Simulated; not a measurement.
{"formula": "NaInSe2", "space_group": "R-3m", "property": "relaxed structure and ground state", "method": {"name": "r²SCAN", "program": "dft", "in_general": "The crystal is relaxed with density functional theory in a plane-wave PAW code, using r²SCAN, a meta-GGA functional, with spin. DFT starts from a learned potential's guess (PET-MAD or PET-OMat) where that lies near the starting structure, and from the starting structure too where the guess goes far. A few collinear magnetic orders are tried wherever a moment survives, and the relaxation keeps the starting symmetry unless such an order lowers it. All this is at 0 K, for perfectly ordered crystals, without zero-point energy, spin–orbit coupling, a Hubbard U or long-range dispersion forces."}, "structure": {"cell": {"a": 3.997, "c": 20.88}, "sites": [["Na", "3a", 0, 0, 0], ["In", "3b", 0, 0, 0.5], ["Se", "6c", 0, 0, 0.2406]], "relaxed_in": "r²SCAN", "starting_structure": "a measured one from the Crystallography Open Database", "before_relaxation": {"space_group": "R-3m", "cell": {"a": 3.972, "c": 20.89}, "sites": [["Na", "3a", 0, 0, 0], ["In", "3b", 0, 0, 0.5], ["Se", "6c", 0, 0, 0.24]]}}, "values": {"volume_Å3_per_atom": 24.08, "density_g_per_cm3": 5.1, "formation_energy_eV_per_atom": -1.011, "cohesive_energy_eV_per_atom": 3.14, "band_gap_eV": 1.49, "least_direct_gap_eV": 1.74, "magnetic_order": "none"}, "measured": ["Measured at an unlisted temperature: a = 3.972 Å and c = 20.890 Å (Hoppe et al., Zeitschrift für anorganische und allgemeine Chemie 309, 49, 1961; COD 1537426). The relaxed volume is 1.2% larger. In the measured cell, the relaxed fractional coordinates put every atom within 0.02 Å of its measured place."], "notes_on_the_results": {"notes": ["Relaxed NaInSe₂: space group R-3m, 4 atoms in the primitive cell, 24.08 Å³ per atom, 5.10 g/cm³", "Neighbours: Na has 6 Se at 3.01 Å [NaSe₆ octahedron, angles 83 to 97°]. In has 6 Se at 2.78 Å [InSe₆ octahedron]. Se has 3 In at 2.78 Å and 3 Na at 3.01 Å. The shortest Na–Na distance is 4.00 Å and In–In 4.00 Å.", "Formation energy: −1.011 eV per atom, from bcc Na (space group Im-3m), tetragonal In (space group I4/mmm) and trigonal Se (space group P3_121).", "Magnetism: no moments survive from a start with parallel spins.", "Band gap (r²SCAN): 1.49 eV, indirect, from a point near k = (0, 0.13, 1.04) to the zone-boundary point k = (0, 0.5, 1). The least direct gap is 1.74 eV, at the zone-boundary point k = (0, 0.5, 1). Here k is in the reciprocal axes of the conventional cell."]}, "run_times": {"this_calculation": ["r²SCAN single point, 2 runs (4 atoms): 4 s (400 k-points) and 5 s (108 k-points, spin-polarised) on 4 vCPUs (Intel Xeon).", "r²SCAN relaxation (4 atoms, 108 k-points, 5 steps): 9 s on 4 vCPUs (Intel Xeon).", "r²SCAN single point with band energies, 3 runs (4 atoms, 108 k-points): from 5 s (bands at 81 k-points) to 5 s (bands at 31 k-points) on 4 vCPUs (Intel Xeon), summing to 15 s.", "Together these used 2.2 vCPU-minutes."]}}